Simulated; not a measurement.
{"formula": "CrSnGeO6", "space_group": "P4_2nm", "property": "magnetic ground state among collinear orders", "method": {"name": "r²SCAN+U (U = 1 eV on Cr)", "program": "dft", "known_error": "On oxides and halides with a U in our tests, it told rightly whether a magnet has a net moment or is an antiferromagnet in 158 of 184, missed measured ordered moments by 0.3 μB on average, and gave an order to 10 of 11 that really have none. Its competing phases and elements may have used one too. Put on one zero, their energies agreed within 0.13 meV per atom in nine of ten, but about one magnetic run in fifty ended in another state."}, "notes": ["The moments are spins alone, and a site's is that within a sphere whose radius is about 0.4 of its atom's shortest bond.", "A label such as O2 counts that element's sites, in the structure's order.", "The values with spin–orbit coupling rest on a further run, with no atom moved and the spins started along c. All the others leave it out."], "caution": "Some of these results are doubtful; see the notes after them.", "values": {"magnetic_order": "ferromagnetic", "kind_of_order_is_decided_in_this_method": false, "net_moment_μB_per_formula_unit": 2.0, "magnetisation_T": 0.25, "site_moments_μB": {"Cr": 1.78, "O2": -0.06}, "with_spin_orbit": {"sizes_of_spin_moments_μB": {"Cr": 1.77}, "net_spin_moment_μB_per_formula_unit": 2.0}, "without_it_on_the_same_k_points": {"sizes_of_spin_moments_μB": {"Cr": 1.78}, "net_spin_moment_μB_per_formula_unit": 2.0}, "list_of_orders": [{"order": "parallel spins", "energy_meV_per_magnetic_atom": 0}, {"order": "spins opposed in all of the Cr–Cr pairs at 4.52 Å and half at 5.53 Å", "energy_meV_per_magnetic_atom": 0.7}, {"order": "spins opposed in half of the Cr–Cr pairs at 4.52 Å and half at 5.53 Å", "energy_meV_per_magnetic_atom": 2.0}, {"order": "spins opposed in none of the Cr–Cr pairs at 4.52 Å and half at 5.53 Å", "energy_meV_per_magnetic_atom": 3.5}]}, "structure": {"cell": {"a": 4.521, "c": 9.034}, "sites": [["Cr", "2a", 0, 0, 0], ["Sn", "2a", 0, 0, 0.3318], ["Ge", "2a", 0, 0, 0.6669], ["O", "4c", 0.1833, 0.1833, 0.8306], ["O", "4c", 0.2022, 0.2022, 0.5091], ["O", "4c", 0.2043, 0.2043, 0.1575]], "relaxed_in": "r²SCAN+U (U = 1 eV on Cr)", "starting_structure": "a calculated one from the Alexandria database"}, "ground_state": {"method": "r²SCAN+U", "program": "dft", "energy_above_hull_meV_per_atom": 61}, "notes_on_the_results": {"notes": ["By their coarse meshes of k-points, the list's energies can be several meV off.", "The magnetic order is undecided, since the lowest states are too close to rank with confidence. One of them has opposed spins and no net moment, and the values are for another.", "This is the lowest state found from eight collinear starts. The list's distances and energies, per Cr, are from rougher runs with fewer k-points, on the structure relaxed from parallel spins. With the full k-points, and relaxed only where that promised a gain, the best other state of short period lies 1.7 meV per Cr higher. An order that turns over less often, as with two layers up and two down, lies closer to parallel spins, at +0.7 meV per Cr with the full k-points, but isn't counted as the best other state. The gap depends on the order: in r²SCAN+U and on the same k-points, another state, with opposed spins and no net moment, has a gap that is 0.25 eV wider. The list leaves out further states, from +7.1 up.", "The electrons with a U may settle in several states, and this is the lowest that a search found in this cell.", "In our tests on oxides of tetravalent or pentavalent Cr, so narrow a gap in r²SCAN with a U was typically a quarter of HSE06's. So it may be several times too narrow, though the only one that we could set against measurement was too wide."]}}